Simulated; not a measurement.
{"formula": "VW", "space_group": "P4/nmm", "property": "electric field gradients and quadrupole couplings", "method": {"name": "r²SCAN", "program": "dft", "known_error": "In our tests on 74 crystals, 83 quadrupole couplings of various elements lay typically 10% from the measured ones, and within 25% four times in five, though small ones can be far off."}, "notes": ["The gradients are for atoms at rest. Vzz is the tensor's principal value of largest size. A coupling is the size of eQVzz/h, for the isotope's tabulated quadrupole moment Q (Stone, IAEA, INDC(NDS)-0833, 2021).", "Spin–orbit coupling is left out, which can move the gradients at and beside W. In our tests it moved some heavy elements' by next to nothing, and Bi's in Bi₂Se₃ by over half.", "We haven't compared a gradient at W with measurement, so the known error doesn't cover it."], "caution": "Some of these results are doubtful; see the notes after them.", "structure": {"origin_choice": 2, "cell": {"a": 3.083, "c": 6.12}, "sites": [["V", "2c", 0.25, 0.25, 0.1208], ["W", "2c", 0.25, 0.25, 0.6308]], "relaxed_in": "r²SCAN", "starting_structure": "a calculated one from the Alexandria database"}, "values": {"sites": {"V": {"Vzz_1e21_V_per_m2": 0.1, "asymmetry": 0.0, "Vzz_axis": "along c", "isotope": "51V", "quadrupole_coupling_size_MHz": 0.13, "highest_NQR_line_MHz": 0.028}, "W": {"Vzz_1e21_V_per_m2": -1.61, "asymmetry": 0.0}}}, "ground_state": {"method": "r²SCAN", "program": "dft", "energy_above_hull_meV_per_atom": 19, "magnetic_order": "none"}, "notes_on_the_results": {"notes": ["At V, a coarser mesh of k-points changes the gradient by 6%.", "By Löwdin's projections, V's d orbitals hold 3.97 electrons, and dxy + dx²−y² − (dxz + dyz)/2 − dz² is −0.01, with z along the axis of Vzz. These counts move charge from anions to cations, so they compare only between sites with like neighbours, and to about 0.03 electron. A positive imbalance makes Vzz more positive, but uneven p orbitals, which aren't counted, often outweigh it.", "At W, a coarser mesh of k-points may change the gradient by up to a quarter, or by 0.04 × 10²¹ V/m² where it is small.", "The remaining notes are on the crystal's structure and ground state.", "Another structure of this formula, one from OQMD in space group Imma, lies 19 meV per atom below the crystal."]}, "run_times": {"this_property": ["r²SCAN single point with electric field gradients (4 atoms, 16,848 k-points): 17 s on 16 vCPUs (Intel Xeon).", "r²SCAN single point with electric field gradients (4 atoms, 6,498 k-points): 23 s on 4 vCPUs (Intel Xeon).", "r²SCAN single point (4 atoms, 3,584 k-points): 25 s on 4 vCPUs (Intel Xeon).", "Together these used 7.7 vCPU-minutes."]}}